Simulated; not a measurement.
{"formula": "Co2PdNb4Se12", "space_group": "C2/m", "property": "Seebeck coefficient against doping and temperature", "of": {"carriers": "holes"}, "method": {"name": "Boltzmann equation at a constant relaxation time, on r²SCAN's bands with spin–orbit coupling and without rVV10", "program": "The DFT code and BoltzTraP2 26.3.1", "known_error": "In our tests on six undoped semimetals at 300 K, it had the wrong sign in four, and missed the measured coefficients by 9 to 177 μV/K. In later tests with the DFT code on ScAs and WSi₂, whose bands overlap by over 1 eV, it had the right signs, and missed their small coefficients by up to 7 μV/K. In our tests on 18 doped crystals with gaps under 1 eV in r²SCAN, it missed 76 measured coefficients by 24 μV/K in the median, and nine in ten by under 100. Our checks add no k-points between the lines that a note describes, so a value can occasionally be off by several times what they show, above all where many bands cross near an edge, as in a supercell."}, "notes": ["Each mass is that of one parabolic band with as many holes and the same conductivity or Seebeck coefficient. Those are of the holes alone, and count the undoped crystal's own among them.", "While one sign of carrier conducts, the coefficient depends on how the relaxation time changes with energy, and not on its length. The second set of values has scattering in proportion to the density of states, which in doped crystals missed measurements by more, nearly always falling short, and sometimes had the wrong sign. Among undoped semimetals it had the measured sign in CoSi, NbP, NbAs, TaAs and ScAs, but on r²SCAN's bands not in Fe₂VAl.", "Doping only moves the Fermi level in the static crystal's bands, which is crude at 10²¹ per cm³. Phonon drag and polarons are left out, and whether the crystal can be so doped or so heated isn't calculated."], "caution": "Some of these results are doubtful; see the notes after them.", "structure": {"cell": {"a": 13.027, "b": 3.409, "c": 19.236, "beta": 108.44}, "sites": [["Co", "4i", 0.2287, 0, 0.2828], ["Pd", "2a", 0, 0, 0], ["Nb", "4i", 0.2579, 0, 0.5947], ["Nb", "4i", 0.3784, 0, 0.8503], ["Se", "4i", 0.0369, 0, 0.8831], ["Se", "4i", 0.1284, 0, 0.453], ["Se", "4i", 0.1926, 0, 0.0733], ["Se", "4i", 0.1868, 0, 0.7648], ["Se", "4i", 0.378, 0, 0.3902], ["Se", "4i", 0.4019, 0, 0.7193]], "relaxed_in": "r²SCAN+rVV10", "starting_structure": "a calculated one from the Materials Project"}, "values": {"net_doping_per_cm3": [1e+18, 1e+19, 1e+20, 1e+21], "seebeck_coefficient_microvolt_per_K": {"300 K": [-27, -25, -5, 19], "600 K": [-18, -17, -13, 30], "900 K": [-9, -9, -6, 30]}, "seebeck_coefficient_with_scattering_by_density_of_states_microvolt_per_K": {"300 K": [-48, -46, -30, -6], "600 K": [-65, -66, -65, -33], "900 K": [-66, -66, -68, -61]}, "seebeck_coefficient_by_axis_microvolt_per_K": {"best conducting": {"300 K": [null, null, null, 15], "600 K": [-21, -20, -16, 21], "900 K": [-14, -14, -12, 19]}, "second": {"300 K": [-16, -16, -10, 77], "600 K": [22, 22, 25, 152], "900 K": [55, 55, null, 161]}, "third": {"300 K": [null, null, null, 63], "600 K": [null, null, null, 71], "900 K": [null, null, null, 107]}}, "conductivity_over_relaxation_time_1e18_per_ohm_m_s": {"300 K": [null, null, null, 23], "600 K": [22, 22, 22, 24], "900 K": [24, 24, 24, 25]}, "conductivity_over_relaxation_time_by_axis_1e18_per_ohm_m_s": {"best conducting": {"300 K": [null, null, null, 64], "600 K": [64, 64, 62, 66], "900 K": [69, 69, 68, 69]}, "second": {"300 K": [1.8, 1.8, 1.7, 2.7], "600 K": [1.8, 1.8, 1.8, 3.5], "900 K": [1.9, 1.9, 2.0, 3.9]}, "third": {"300 K": [null, null, null, 2.3], "600 K": [null, null, null, 2.6], "900 K": [null, null, null, 3.0]}}, "undoped_seebeck_coefficient_microvolt_per_K": {"300 K": -27, "600 K": -18, "900 K": -9}, "undoped_seebeck_coefficient_with_scattering_by_density_of_states_microvolt_per_K": {"300 K": -48, "600 K": -65, "900 K": -66}, "undoped_seebeck_coefficient_by_axis_microvolt_per_K": {"best conducting": {"300 K": null, "600 K": -21, "900 K": -14}, "second": {"300 K": -16, "600 K": 22, "900 K": 55}, "third": {"300 K": null, "600 K": null, "900 K": null}}, "undoped_conductivity_over_relaxation_time_1e18_per_ohm_m_s": {"300 K": null, "600 K": 22, "900 K": 24}, "undoped_conductivity_over_relaxation_time_by_axis_1e18_per_ohm_m_s": {"best conducting": {"300 K": null, "600 K": 64, "900 K": 69}, "second": {"300 K": 1.8, "600 K": 1.8, "900 K": 1.9}, "third": {"300 K": null, "600 K": null, "900 K": null}}, "undoped_carriers_of_each_sign_per_cm3": {"300 K": 9.5e+19, "600 K": 1.9e+20, "900 K": 2.9e+20}, "fermi_level_below_the_valence_band_top_eV": {"300 K": [0.03, 0.03, 0.05, 0.17], "600 K": [0.02, 0.02, 0.03, 0.16], "900 K": [0.0, 0.0, 0.02, 0.14]}, "conductivity_mass_in_electron_masses": {"300 K": [null, null, null, 1.2], "600 K": [0.62, 0.63, 0.67, 1.3], "900 K": [0.94, 0.95, 0.98, 1.5]}, "seebeck_mass_in_electron_masses": {"300 K": [null, null, null, 0.69], "600 K": [1.0, 1.0, 1.0, 0.92], "900 K": [1.1, 1.1, 1.1, 1.1]}, "highest_power_factor_over_relaxation_time_1e10_W_per_m_K2_s": {"300 K": null, "600 K": 2.1, "900 K": 2.2}, "doping_at_that_power_factor_per_cm3": {"300 K": null, "600 K": 1e+21, "900 K": 1e+21}, "seebeck_coefficient_at_that_power_factor_microvolt_per_K": {"300 K": null, "600 K": 30, "900 K": 30}, "overlap_of_these_bands_eV": 0.07}, "ground_state": {"method": "r²SCAN+rVV10", "program": "dft", "energy_above_hull_meV_per_atom": 0, "magnetic_order": "none"}, "notes_on_the_results": {"notes": ["The undoped crystal's own electrons and holes change the coefficient by 10 μV/K or more up to 10²⁰ per cm³ at 300 K, up to 10²¹ at 600 K and up to 10²¹ at 900 K, and the second set's often at heavier doping and lower temperature too. Those values, of which some even have their sign reversed, hang on the overlap, and on giving electrons and holes the same relaxation time. r²SCAN can close a real gap.", "The bands have an overlap of 0.07 eV, against an overlap of 0.07 eV without spin–orbit coupling. A narrow gap or an overlap can change much with the method, and these results with it.", "The sums count the calculated bands' states within 1.2 eV of the band edges, with BoltzTraP2's limit on the Fermi function's argument (fd._FD_XMAX) set to 60. For the second set, our script finds the mean squared velocity at each energy in bins of 0.005 meV, on up to eight randomly shifted k-meshes.", "BoltzTraP2 interpolated the bands from 2,717 k-points that symmetry leaves distinct, and misses further points near the edges by about 2 meV. The crystal's lattice planes lie up to 18.2 Å apart, so each k-point near a band edge was put on a line of 16 across the zone, at right angles to those planes. As a check, the sums were repeated with lines of half as many, and with a Fourier series that is smoother from one line to the next, and on a coarser mesh of the interpolated bands, each time with other random shifts. That changes the given tables of Seebeck coefficients and conductivities by 5% or less, with a coefficient's size taken as at least 86 μV/K and at most 500. Any that it changes by over 5%, or doesn't give, is null, as is an axis's coefficient wherever its conductivity is. So is any mass or power factor that rests on one, or itself changes by over 10%, or whose best doping isn't settled.", "If the real crystal has a gap, even HSE06 may leave it too narrow or closed, since the structure was relaxed without one, which can move the bonds that set it.", "The undoped values hang on the overlap, and the coefficient above all on the assumption that electrons and holes have the same relaxation time.", "The values without an axis are for grains of all orientations side by side. In so low a symmetry the axes are the conductivity's principal ones, which are found anew at each doping and temperature. It can conduct under 5% as well along the second and along the third as it does at best, so the coefficient there is of little use, and a few carriers of the other sign can set it.", "The highest power factor is sought among the dopings of 10¹⁷ to 10²¹ per cm³ that give the coefficient the carriers' own sign, and leave the Fermi level within 0.5 eV of the overlap. At 600 and 900 K it is still rising at one of those limits. At 600 and 900 K its coefficient is under 100 μV/K in size, so the carriers' own conduction of heat would leave a poor thermoelectric.", "The remaining notes are on the crystal's structure and ground state.", "The ground state's bands, in r²SCAN+rVV10, touch or overlap only slightly, and that functional can close a real gap."]}, "run_times": {"this_property": ["r²SCAN single point (19 atoms, 40 k-points): 32 s on 4 vCPUs (Intel Xeon).", "r²SCAN single point (19 atoms, 216 k-points): 43 s on 16 vCPUs (Intel Xeon).", "r²SCAN single point with band energies, 3 runs (19 atoms, 144 k-points): from 18 s (bands at 38 k-points) to 37 s (bands at 177 k-points) on 16 vCPUs (AMD EPYC), summing to 80 s.", "r²SCAN+SOC single point with band energies, 6 runs (19 atoms, 144 k-points): from 83 s (bands at 34 k-points) to 3.0 min (bands at 134 k-points) on 16 vCPUs, summing to 14 min.", "r²SCAN+SOC single point with band energies, 16 runs (19 atoms, 144 k-points): from 2.5 min to 17 min (both of those: bands at 131 k-points) on 16 vCPUs (Intel Xeon), summing to 2.1 h.", "BoltzTraP2, band interpolation and Boltzmann transport, 3 runs (19 atoms, 18 bands, 2,717 irreducible k-points): 2.2 to 3.1 min each on 16 vCPUs, summing to 7.8 min.", "BoltzTraP2, band interpolation and Boltzmann transport (19 atoms, 18 bands, 1,369 irreducible k-points): 64 s on 4 vCPUs (AMD EPYC).", "Together these used 40 vCPU-hours."]}}